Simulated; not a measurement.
{"formula": "LiNbO3", "space_group": "P4mm", "property": "spin–orbit splittings at the band edges", "method": {"name": "r²SCAN with spin–orbit coupling", "program": "dft", "known_error": "In our tests on 11 semiconductors with no atom heavier than tellurium, r²SCAN's split-off energies were typically 5% under the measured ones (in Carrier and Wei, arXiv:cond-mat/0403409), while its gaps are usually too narrow, and its spin splittings have had only one test against measurement (Sakano et al., arXiv:1205.3005)."}, "notes": ["The bands, and so the gap, were made self-consistent with spin–orbit coupling, with no atom moved.", "The remaining notes are on the crystal's structure and ground state.", "The gap in r²SCAN is typically 20 to 30% too narrow, by our tests."], "structure": {"cell": {"a": 3.896, "c": 4.136}, "sites": [["Li", "1a", 0, 0, 0], ["Nb", "1b", 0.5, 0.5, 0.2697], ["O", "1b", 0.5, 0.5, 0.6995], ["O", "2c", 0.5, 0, 0.1786]], "relaxed_in": "r²SCAN", "starting_structure": "a calculated one from the Open Quantum Materials Database"}, "values": {"r²SCAN_gap_without_the_coupling_eV": 2.44, "r²SCAN_gap_with_the_coupling_eV": 2.44, "valence_top_at": "A", "conduction_bottom_at": "Γ", "valence_spin_splitting_meV": 0, "valence_spin_splitting_coefficient_α_eV_Å": "under 0.05", "conduction_spin_splitting_meV": 0, "conduction_spin_splitting_coefficient_α_eV_Å": "under 0.05"}, "measured": ["Measured on LiNbO3 (R3c): band gap 4.0 eV (approximate).", "Measured on LiNbO3 (trigonal, R3c): band gap 4.0 eV.", "Measured on LiNbO3 (R3c): optical gap 3.81 eV (optical absorption)."], "ground_state": {"method": "r²SCAN", "program": "dft", "energy_above_hull_meV_per_atom": 86, "magnetic_order": "none"}, "notes_on_the_results": {"notes": ["Without the coupling, neither edge is a threefold level that lies clear of the other bands, so no split-off energy is given.", "Spins at the valence edge: the band's two branches lie within 1 meV of each other. Near A they have no splitting that is linear in k, or one with a coefficient under 0.05 eV Å.", "Spins at the conduction edge: the band's two branches lie within 1 meV of each other. Near Γ they have no splitting that is linear in k, or one with a coefficient under 0.05 eV Å. The fit gives about 0.006, which is too small to be resolved here.", "The remaining notes are on the crystal's structure and ground state.", "The crystal lies 86 meV per atom above another structure of this formula, a measured one (COD 2101175) in space group R3c."]}, "run_times": {"this_property": ["r²SCAN+SOC single point with band energies (5 atoms, 128 k-points, with a search for the band edges over many further k-points): 13 s on 4 vCPUs (Intel Xeon)."]}}